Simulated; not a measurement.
{"formula": "BaBiPtO6", "space_group": "P312", "property": "relaxed structure and formation energy", "method": {"name": "r²SCAN", "program": "dft", "known_error": "On oxides and halides in our tests, it missed measured formation enthalpies by 0.07 eV per atom and volumes by 1% on average. Its competing phases and elements may have used one too. Put on one zero, their energies agreed within 0.13 meV per atom in nine of ten, but about one magnetic run in fifty ended in another state."}, "notes": ["A learned potential took the relaxation's first steps, and DFT finished it. No distortion of lower symmetry was looked for, except any that an order of spins or orbitals brings, so the crystal may be unstable against one.", "The values with spin–orbit coupling rest on a further run, with no atom moved and the spins started along c. All the others leave it out. In our tests on four compounds of Pb, formation energies lay 0.12 eV per atom below measured enthalpies on average without the coupling, and 0.03 below with it.", "The hull is built from a list of measured and predicted phases of these elements, in the same method. Most of those were relaxed by a learned potential and then loosely by DFT, which in a few left the potential's cell as it was.", "In our tests the cohesive energies of 22 transition metals missed by 0.4 eV per atom on average, and a compound carries its elements' errors in proportion.", "Without spin–orbit coupling, which lowers free atoms of Tl, Pb, Bi and Po, the cohesive energy is too high.", "The states at the Fermi level are averaged over about 0.1 eV.", "The formation energy is relative to bcc Ba, rhombohedral Bi, fcc Pt and O₂ molecules.", "Our list of phases has no other structure of this formula, so none was compared.", "Without a U, r²SCAN can turn an insulating oxide or halide with moments into a metal.", "The magnetic orders were compared without spin–orbit coupling, which is strong on Pt, and can change which is lowest.", "r²SCAN can give a metal moments that are too large, or that the real one lacks, and can choose the wrong order."], "caution": "Some of these results are doubtful; see the notes after them.", "values": {"formation_energy_eV_per_atom": -1.315, "energy_above_hull_meV_per_atom": 42, "cohesive_energy_eV_per_atom": 4.32, "band_gap_eV": 0.0, "states_at_fermi_level_per_eV_per_atom": 0.57, "unenhanced_sommerfeld_coefficient_mJ_per_K2_per_mol_of_atoms": 1.35, "density_g_per_cm3": 7.14, "volume_Å3_per_atom": 16.46, "magnetic_order": "ferromagnetic", "kind_of_order_is_decided_in_this_method": true, "net_moment_μB_per_formula_unit": 1.0, "formation_energy_with_spin_orbit_eV_per_atom": -1.285, "band_gap_with_spin_orbit_eV": 0.0, "states_at_fermi_level_with_spin_orbit_per_eV_per_atom": 0.53, "dimensions_of_bonding": 3, "is_polar": false, "nearest_neighbours_Å": {"Pt–O": 1.97, "Bi–O": 2.14, "Ba–O": 2.69}, "neighbours": {"Ba": "6 O at 2.69 Å [BaO₆ octahedron, angles 82 to 102°]", "Bi": "6 O at 2.14 Å [BiO₆ octahedron, angles 76 to 95°]", "Pt": "6 O at 1.97 Å [PtO₆ octahedron, angles 84 to 95°]", "O": "1 Pt at 1.97 Å, 1 Bi at 2.14 Å (Pt–O–Bi 100°) and 1 Ba at 2.69 Å"}, "shortest_distances_of_other_pairs_Å": {"Bi–Pt": 3.14}, "lowest_mixture_of_other_formulas": [{"formula": "Bi3Pt3O11", "space_group": "Pn-3", "share_of_atoms": 0.315, "formation_energy_eV_per_atom": -0.992, "structure_is_from": "the Materials Project"}, {"formula": "Ba2Bi2O7", "space_group": "Imma", "share_of_atoms": 0.306, "formation_energy_eV_per_atom": -1.831, "structure_is_by_analogy": true}, {"formula": "BaPtO3", "space_group": "P6_3cm", "share_of_atoms": 0.278, "formation_energy_eV_per_atom": -1.738, "structure_is_by_analogy": true}, {"formula": "O2", "space_group": "C2/m", "share_of_atoms": 0.102, "formation_energy_eV_per_atom": -0.028, "structure_is_from": "the Materials Project"}], "energy_above_that_mixture_meV_per_atom": 42}, "structure": {"cell": {"a": 5.445, "c": 5.769}, "sites": [["Ba", "1a", 0, 0, 0], ["Bi", "1d", "1/3", "2/3", 0.5], ["Pt", "1f", "2/3", "1/3", 0.5], ["O", "6l", 0.383, 0.0227, 0.694]], "relaxed_in": "r²SCAN", "before_relaxation": {"source": "a calculated one from the Alexandria database", "space_group": "P312", "cell": {"a": 5.541, "c": 5.811}, "sites": [["Ba", "1a", 0, 0, 0], ["Bi", "1d", "1/3", "2/3", 0.5], ["Pt", "1f", "2/3", "1/3", 0.5], ["O", "6l", 0.3842, 0.0247, 0.696]]}}, "notes_on_the_results": {"notes": ["In a separate calculation of its elastic constants at 0 K, a strain lowered the structure's energy, so it came out mechanically unstable. These values are for it undistorted.", "The relaxed crystal is itself among the listed phases, one from Alexandria.", "The Pt ions lie on a symmetry axis and, by a rough count from the net moment, may have their d level partly filled. Uniform strains that split it led to no clearly lower state, but no run started from a Jahn–Teller distortion that alternates from ion to ion. So r²SCAN could have missed a gap that needs such a distortion, or an order of the orbitals or charges."]}, "run_times": {"relaxation_and_ground_state": ["The learned potential PET-MAD, first guess at the structure, which DFT may not use (9 atoms): 15 s on 4 vCPUs (AMD EPYC).", "r²SCAN single point, 9 runs: from 8 s (9 atoms, 150 k-points, light settings) to 18 s (18 atoms, 75 k-points, spin-polarised, light settings) on 4 vCPUs (AMD EPYC), summing to 2.0 min.", "r²SCAN single point, 7 runs (spin-polarised): from 13 s (18 atoms, 90 k-points, light settings) to 52 s (18 atoms, 384 k-points) on 16 vCPUs (AMD EPYC), summing to 3.2 min.", "r²SCAN relaxation, 4 runs (spin-polarised): from 23 s (9 atoms, 7×7×7 k-mesh, 4 steps) to 78 s (9 atoms, 256 k-points, 13 steps) on 16 vCPUs (AMD EPYC), summing to 3.1 min.", "r²SCAN single point with band energies, 2 runs (9 atoms, 768 k-points, spin-polarised): 16 s (bands at 15 k-points) and 32 s (bands at 193 k-points) on 16 vCPUs (AMD EPYC).", "r²SCAN single point with density of states (9 atoms, 135 k-points, 1,080-point k-mesh for the density of states, spin-polarised): 11 s on 16 vCPUs (AMD EPYC).", "r²SCAN+SOC single point with density of states (9 atoms, 135 k-points, 1,080-point k-mesh for the density of states): 97 s on 16 vCPUs (AMD EPYC).", "Together these used 2.5 vCPU-hours."]}}